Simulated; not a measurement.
{"formula": "Ni5Si", "space_group": "Amm2", "property": "orbital make-up of the electronic states", "method": {"name": "r²SCAN, with Löwdin's projections of the states", "program": "our DFT code", "known_error": "In our tests on 61 crystals, our DFT code and VASP agreed within 0.05 eV on a centre and 1 point on a share nine times in ten, but another choice of orbitals often changes a share by 10 to 60% of itself, and typically moves a centre by 0.1 eV, or by 0.3 for an early metal's d and 0.7 for a metal's p."}, "notes": ["Our DFT code projects the states on free atoms' orbitals, made orthogonal by Löwdin's method, and our own script averages over energy, so counts and shares are approximate.", "A shell's centre is the mean energy of the middle 80% of its filled states, over all its element's atoms, and its marks are the means around their 10% and 90% points. Its count includes its share of the bonds, so a formally empty shell has one too.", "Energies are from the Fermi level, and states are counted down to −12 eV, or −17 for Si 3p. A shell may have gaps between its marks, so its centre is a mean and needn't be a level. Weight in a distant band can pull a mark far out, and the centre too.", "Densities of states are of both spins, and are converged to about 5%, except beside narrow peaks and in dips. Those at the Fermi level are averaged over about 0.1 eV, so beside a steep edge they take in its tail.", "The rest of the states lies in shells that aren't named, such as most elements' outer s, or in no orbital, as between the atoms. Most metals' empty p shells aren't projected on, so their neighbours' counts and shares take in part of that weight.", "The remaining notes are on the crystal's structure and ground state.", "r²SCAN can give a metal moments that are too large, or that the real one lacks, and can choose the wrong order."], "caution": "The crystal's structure or ground state is in some doubt; see the notes after the results.", "values": {"filled_shells": {"Ni 3d": {"electrons_per_atom": 8.9, "centre_eV": -2.22, "lower_mark_eV": -4.3, "upper_mark_eV": -0.6}, "Si 3p": {"electrons_per_atom": 3.1, "centre_eV": -5.43, "lower_mark_eV": -9.0, "upper_mark_eV": -1.9}}, "states_at_the_fermi_level_per_eV_per_atom": 1.01, "mean_states_per_eV_per_atom_in_ranges_from_the_fermi_level": {"−1.5 to 0 eV": 1.7, "−0.3 to 0 eV": 1.08, "0 to 0.3 eV": 0.98, "0 to 1.5 eV": 0.51}, "shares_at_the_fermi_level_percent": {"Ni 3d": 91, "Si 3p": 3, "the rest": 6}, "states_at_the_fermi_level_per_eV_per_atom_of_its_element": {"Ni 3d": 1.11, "Si 3p": 0.18}}, "structure": {"cell": {"a": 3.98, "b": 2.533, "c": 12.497}, "sites": [["Ni", "2a", 0, 0, 0], ["Ni", "2a", 0, 0, 0.3309], ["Ni", "2a", 0, 0, 0.6642], ["Ni", "2b", 0.5, 0, 0.1198], ["Ni", "2b", 0.5, 0, 0.4452], ["Si", "2b", 0.5, 0, 0.7825]], "relaxed_in": "r²SCAN", "starting_structure": "a calculated one from the Alexandria database"}, "ground_state": {"method": "r²SCAN", "program": "our DFT code", "energy_above_hull_meV_per_atom": 107, "magnetic_order": "ferromagnetic"}, "notes_on_the_results": {"notes": ["Within 1.5 eV of the Fermi level the density of states, per eV and atom and averaged over about 0.1 eV, is highest (2.36) at −1.15 eV. Within 1.5 eV of the Fermi level it is lowest (0.29) at the upper end of that range.", "The remaining notes are on the crystal's structure and ground state.", "Another structure of this formula, one from Alexandria in space group Cmmm, lies 79 meV per atom below the crystal."]}, "run_times": {"this_property": ["Our DFT code, r²SCAN single point with density of states (6 atoms, 1,764 k-points, 11,492-point k-mesh for the density of states, spin-polarised): 81 s on 16 vCPUs (AMD EPYC)."]}}